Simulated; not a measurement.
{"material": "amorphous Si₂₃Sb₂₁Ag₅Te₅₁", "nominal_atomic_percent": {"Ag": 5.0, "Sb": 21.0, "Si": 23.0, "Te": 51.0}, "how_its_cells_were_made": "The learned potential PET-MAD-S 1.6 cooled 6 melts of about 100 atoms (starting temperature 1400 to 1500 K) at 15 to 17 K/ps, under 1 GPa and with its pressure corrected to DFT's, to 45% of their starting temperature, and then to 300 K in a few ps. VASP, in r²SCAN+rVV10 without spin, then relaxed each glass's atoms and volume at 0 K. The melts were cooled under a load, which was chosen to bring six trial glasses near their measured densities. So fast a quench leaves more disorder than a real glass has, and the composition may really crystallise or unmix.", "cell": "Number 1 of 6. One cell's values scatter about the glass's.", "atoms_in_the_cell": {"Ag": 5, "Sb": 21, "Si": 23, "Te": 51}, "structure": {"method": "A learned potential's quench, last relaxed in r²SCAN+rVV10 by our DFT code.", "cubic_cell_side_angstrom": 14.86, "positions_angstrom": {"Ag": [[0.18, 9.32, 12.95], [2.15, 10.41, 7.52], [11.27, 8.94, 5.93], [5.8, 5.54, 5.46], [6.65, 13.58, 13.07]], "Sb": [[10.97, 12.22, 9.03], [9.45, 10.61, 12.82], [2.1, 7.24, 10.12], [13.39, 6.17, 0.14], [5.29, 2.54, 8.71], [8.77, 4.59, 14.37], [6.94, 11.08, 9.56], [8.89, 12.71, 11.02], [9.49, 13.14, 1.97], [14.15, 2.58, 6.59], [0.04, 12.07, 7.11], [3.37, 7.8, 6.13], [12.31, 10.57, 13.25], [3.93, 1.95, 2.19], [12.33, 13.77, 5.36], [13.45, 12.03, 3.24], [5.26, 14.46, 1.13], [5.85, 7.0, 1.84], [8.92, 5.58, 4.1], [4.74, 14.51, 8.19], [11.16, 6.31, 11.14]], "Si": [[9.68, 3.09, 9.38], [3.41, 7.16, 2.68], [11.57, 2.62, 5.88], [13.3, 2.57, 10.67], [4.12, 10.28, 11.93], [1.95, 6.73, 0.9], [7.18, 13.26, 5.09], [1.39, 13.67, 5.52], [2.06, 2.82, 9.57], [10.46, 2.94, 13.26], [13.09, 13.02, 13.18], [10.49, 4.74, 6.04], [8.91, 4.58, 7.76], [5.0, 7.72, 14.35], [5.78, 9.01, 10.88], [13.89, 1.23, 12.48], [1.75, 0.6, 2.18], [14.52, 0.39, 5.22], [12.13, 6.14, 2.48], [1.18, 0.1, 14.85], [5.05, 12.29, 5.14], [3.69, 14.13, 5.78], [11.2, 3.62, 11.1]], "Te": [[3.86, 2.55, 11.3], [10.49, 1.26, 7.81], [10.7, 4.08, 2.11], [10.47, 6.82, 13.86], [12.37, 10.16, 10.39], [4.88, 12.58, 11.16], [13.4, 0.78, 8.71], [1.43, 0.46, 8.93], [4.02, 10.05, 14.44], [9.38, 0.67, 13.77], [7.4, 0.16, 3.28], [13.81, 10.11, 5.33], [7.36, 4.79, 11.72], [11.47, 10.79, 1.67], [0.02, 13.64, 11.57], [11.08, 1.07, 3.95], [7.81, 11.77, 0.04], [13.66, 14.1, 0.52], [3.12, 4.15, 7.74], [5.0, 11.34, 2.78], [13.88, 5.76, 4.36], [1.89, 13.05, 3.04], [9.47, 10.39, 7.54], [1.25, 2.22, 13.44], [12.27, 6.4, 6.7], [0.12, 4.33, 10.1], [8.51, 6.92, 8.49], [7.42, 14.01, 7.52], [7.47, 7.7, 5.96], [4.2, 1.59, 4.97], [4.84, 10.6, 7.01], [14.54, 1.68, 3.06], [1.82, 10.03, 10.85], [13.79, 7.13, 11.53], [0.62, 4.75, 1.69], [6.35, 1.37, 14.08], [6.99, 7.8, 12.79], [6.98, 9.32, 2.98], [10.39, 7.87, 3.28], [7.74, 2.09, 10.63], [12.73, 2.9, 14.32], [9.09, 11.72, 4.43], [7.15, 3.3, 6.47], [3.26, 5.98, 13.7], [2.17, 8.99, 3.9], [0.91, 7.79, 7.59], [11.51, 14.65, 12.01], [0.19, 8.58, 0.71], [2.96, 13.45, 14.09], [3.28, 5.27, 4.36], [4.85, 7.2, 9.38]]}}, "density": {"method": "The volume that VASP's r²SCAN+rVV10 gave after the learned potential's quench.", "known_error": "It was about 4% under the measured density in 32 chalcogenide glasses and films.", "g_per_cm3": 5.19}, "thermal_conductivity": {"method": "Calculated by the harmonic theory of Allen and Feldman, in r²SCAN+rVV10 without spin, by our plane-wave PAW DFT code. That relaxed the cell's atoms again at its volume, to 0.003 eV/Å, and found its force constants by perturbation theory, at 420 eV and Γ. They were interpolated to 4×4×4 wavevectors. The long-ranged forces of the Born charges are left out in this cell, where the filled and empty levels at that k-point, which may be a defect's, lie within 0.5 eV, and the levels there are smeared by 0.05 eV. A mode's diffusivity sums its couplings to the others by the heat flux, and we gave that sum's delta function a Gaussian's standard deviation of 0.33 meV, which is four spacings of the lower half of the modes. The modes have Bose–Einstein statistics, and the structure is frozen at every temperature. Anharmonicity, the long free paths of sound waves, any electrons' heat and a film's interfaces are left out.", "known_error": "It usually reads low, and it failed its check on changes. For about 35 chalcogenide glasses and films at room temperature, it gave a median of about 0.75 of the measured value, and 0.6 to 1.15 for eight in ten. Most bulk selenides read about 0.7, as did Ge₂Sb₂Te₅, the best-measured film, while one laboratory's films and two Te-rich glasses mostly read high. It followed the changes among bulk Ge–Ga–Se glasses, but among like tellurides it did worse than assuming none. Other temperatures are unchecked, and many such glasses soften or crystallise below 600 K.", "at_300_k_w_per_m_k": 0.128, "along_x_y_and_z_at_300_k_w_per_m_k": [0.148, 0.102, 0.132], "by_temperature_w_per_m_k": {"100 K": 0.119, "150 K": 0.124, "200 K": 0.126, "250 K": 0.127, "300 K": 0.128, "400 K": 0.128, "500 K": 0.128, "600 K": 0.129}}, "run_times": ["r²SCAN+rVV10 relaxation, perturbation theory and Allen–Feldman sums in our DFT code (100 atoms): 2,453 s on 16 vCPUs (AMD EPYC)."]}